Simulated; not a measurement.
{"material": "Pm-3m LaPd₃(110) on Pnma Cr₃C₂(001)", "family": "joints between two conductors", "design": {"substrate": "Cr3C2", "film": "LaPd3", "fit": 1}, "method": "One abrupt interface between two stoichiometric slabs in vacuum, at 0 K, with the film strained to the substrate. Indices are on the axes of each space group's standard setting. Each crystal was relaxed beforehand in r²SCAN+rVV10 in VASP. The learned potential PET-MAD ranked its faces and endings, and with D3 chose the arrangement, and but for magnetic metals and some other magnets set the film's thinning and inner displacements and each slab's far face, which DFT holds as they are. r²SCAN+rVV10 in our DFT code (PAW, 480 eV, dipole correction) relaxed up to 6 Å on each side of the interface, and the same atoms of each slab alone, for up to three pairs of endings. The values are those of the pair with the highest work of separation less the cost of its two cuts, which is the potential's less what the bare slabs gain in DFT.", "check_against_measurements": {"summary": "The works were compared with published values for 30 pairs. The 6 pairs of solid elements, whose values rest on estimated surface energies, were 0.27 J/m² off (root mean square), but the 24 of a metal on a carbide, nitride or boride, mostly measured as liquid drops and then raised by 28% (the median by which the solid metals' calculated surface energies exceed their liquids' measured surface tensions), were 1.3 J/m² too high on average, and their differences hardly beat predicting none (1.15 against 1.26 J/m²). The work functions of 41 faces, nearly all of elements, were 0.31 eV off, and 0.11 eV too low on average. Works between other compounds, and the distance, are unchecked. About a fifth of the library was added after this comparison: most of its magnets, ordered alloys and semimetals, every crystal of over 24 atoms, and those with Pr, Nd or a noble gas.", "properties": {"work of separation": {"bar": "missed, with an error in a change of 1.18 J/m², against a bar of 0.45 and 1.44 for predicting no change", "least_change_taken_as_resolved": "1.45 J/m²"}, "contact potential": {"bar": "missed, with an error in a change of 0.41 eV, against a bar of 0.30 and 0.82 for predicting no change", "least_change_taken_as_resolved": "0.45 eV"}}}, "warnings": ["Cr₃C₂ is taken to have no magnetic order, and so has no spin here, whether or not r²SCAN would give it a moment.", "Nothing tests how far the two crystals would react in time, or whether this interface could be grown. Other faces, endings or oxygen contents can give very different values."], "substrate": {"formula": "Cr3C2", "space_group": "Pnma", "lattice_lengths_A": [5.432, 2.79, 11.383], "face": "(001)", "cells_in_the_ending": 1, "outer_planes_before_relaxing": "Cr, CrC at 0.4 Å, CrC at 1.8 Å, Cr at 2.2 Å", "on_the_relaxed_bare_face": "each element's outermost atom lies at a depth of 0.0 Å for Cr and 0.4 Å for C", "bare_work_function_eV": 4.79}, "film": {"formula": "LaPd3", "space_group": "Pm-3m", "lattice_lengths_A": [4.184, 4.184, 4.184], "face": "(110)", "cells_in_the_ending": 1, "outer_planes_before_relaxing": "Pd₂, LaPd at 1.5 Å, Pd₂ at 3.0 Å", "on_the_relaxed_bare_face": "each element's outermost atom lies at a depth of 0.0 Å for Pd and 1.1 Å for La", "note": "The lattice lengths are the unstrained crystal's, and the bare levels the strained film's.", "bare_work_function_eV": 4.16}, "fit": "3 cells of LaPd₃(110) on 5 of Cr₃C₂(001), with [1-10] along [1-10], in 75.8 Å² and 148 atoms; the film is strained by +3.5% and −1.4% in the plane and −0.6% along its normal", "values": {"work_of_separation_J_per_m2": 3.46, "shortest_distance_across_A": 2.24, "contact_potential_eV": -0.63}, "standard_errors": {}, "definitions": {"work_of_separation_J_per_m2": "The energy to part the interface into two relaxed slabs, with the film still strained.", "shortest_distance_across_A": "The shortest distance between an atom of the substrate and one of the film.", "contact_potential_eV": "The film's work function less the substrate's, on the bare faces that join."}, "search": ["the learned potential PET-MAD, with D3's dispersion, relaxed 64 placings of 6 pairs of endings, and has a work of separation of 3.39 J/m² for this one", "Cr₃C₂ ends, before relaxing and in one cell of its face, in Cr, CrC at 0.4 Å, CrC at 1.8 Å, Cr at 2.2 Å", "LaPd₃ ends, before relaxing and in one cell of its face, in Pd₂, LaPd at 1.5 Å, Pd₂ at 3.0 Å"], "other_endings": ["in the same DFT with LaPd₃ ending in Pd, LaPd at 1.5 Å, Pd₂ at 3.0 Å (the cut goes through a plane of Pd₂, and leaves it partly filled, with Pd), which ranks 0.51 J/m² behind: contact potential −1.24 eV and work of separation 2.93 J/m², with a bare work function of 3.55 eV for LaPd₃ and Pd–C nearest across (its joined cell's furthest atom, of Pd, moved 1.56 Å; less sure, for a rearranged joined cell and a rearranged bare slab)", "in the same DFT with Cr₃C₂ ending in CrC, CrC at 0.9 Å, Cr at 2.3 Å, CrC at 2.7 Å and LaPd₃ ending in Pd, LaPd at 1.5 Å, Pd₂ at 3.0 Å (the cut goes through a plane of Pd₂, and leaves it partly filled, with Pd), which ranks 0.91 J/m² behind: contact potential −0.74 eV and work of separation 2.52 J/m², with a bare work function of 4.29 eV for Cr₃C₂, a bare work function of 3.55 eV for LaPd₃ and Pd–C nearest across (its joined cell's furthest atom, of Pd, moved 1.99 Å; less sure, for a rearranged joined cell and a rearranged bare slab)"], "bonding": "shortest distance across 2.24 Å (Pd–C, the film's atom first); contacts within 1.17 times their covalent radii and 0.7 Å of both atoms' shortest: Pd–C 2.6 per nm² at 2.24–2.39 Å, Pd–Cr 22.4 per nm² at 2.41–3.00 Å", "structure": {"cell_A": [[2.79, 5.432, 0.0], [-11.159, 5.432, 0.0], [0.0, 0.0, 35.84]], "symbols": "C Cr Cr C Cr Cr C C Cr Cr C Cr Cr C Cr Cr C C Cr Cr C Cr Cr C Cr Cr C C Cr Cr C Cr Cr C Cr Cr C C Cr Cr C Cr Cr C Cr Cr C C Cr Cr C Cr Cr C Cr Cr C C Cr Cr C Cr Cr C Cr Cr C C Cr Cr C Cr Cr C Cr Cr C C Cr Cr C Cr Cr C Cr Cr C C Cr Cr C Cr Cr C Cr Cr C C Cr Cr La Pd Pd Pd La Pd Pd Pd La Pd Pd Pd La Pd Pd Pd La Pd Pd Pd La Pd Pd Pd La Pd Pd Pd La Pd Pd Pd La Pd Pd Pd La Pd Pd Pd La Pd Pd Pd La Pd Pd Pd", "substrate_atoms": 100, "positions_from_the_learned_potential_A": [[-6.28, 8.59, 7.05], [-7.68, 7.23, 7.21], [-7.67, 9.83, 7.6], [-6.28, 5.9, 7.78], [-6.28, 8.24, 9.14], [-7.67, 6.19, 9.36], [-7.67, 9.62, 9.59], [-6.28, 6.76, 10.72], [-9.07, 4.73, 10.94], [-7.67, 8.09, 11.32], [-7.68, 10.31, 12.47], [-6.28, 6.45, 12.74], [-6.29, 9.16, 13.28], [-7.68, 7.6, 13.54], [-10.47, 5.36, 14.76], [-6.29, 7.46, 15.1], [-6.28, 9.44, 15.31], [-7.67, 6.81, 16.38], [-7.66, 8.83, 16.65], [-6.24, 5.51, 16.78], [-6.28, 3.15, 7.05], [-4.89, 7.23, 7.21], [-7.67, 4.4, 7.6], [-3.49, 5.9, 7.78], [-3.49, 8.24, 9.14], [-4.89, 6.19, 9.36], [-7.67, 4.19, 9.59], [-3.49, 6.76, 10.72], [-6.28, 4.73, 10.94], [-4.88, 8.09, 11.32], [-7.68, 4.88, 12.46], [-3.48, 6.44, 12.74], [-6.28, 3.73, 13.27], [-4.88, 7.61, 13.53], [-7.67, 5.38, 14.69], [-3.49, 7.48, 15.09], [-6.27, 4.03, 15.29], [-4.88, 6.85, 16.35], [-4.87, 8.91, 16.56], [-3.5, 5.54, 16.83], [-3.49, 3.15, 7.05], [-2.1, 7.23, 7.21], [-4.88, 4.4, 7.6], [-0.7, 5.9, 7.78], [-3.49, 2.8, 9.14], [-2.1, 6.19, 9.36], [-4.88, 4.19, 9.59], [-0.7, 6.76, 10.72], [-3.49, 4.73, 10.94], [-4.88, 2.66, 11.32], [-4.88, 4.89, 12.46], [-0.7, 6.45, 12.75], [-3.48, 3.74, 13.29], [-2.09, 7.62, 13.52], [-4.88, 5.37, 14.7], [-3.49, 2.05, 15.1], [-3.48, 4.03, 15.36], [-2.09, 6.81, 16.29], [-4.9, 3.48, 16.67], [-0.66, 5.56, 16.82], [-9.07, 8.59, 7.05], [0.69, 1.8, 7.21], [0.69, 4.4, 7.6], [-9.07, 5.9, 7.78], [-9.07, 8.24, 9.14], [-10.46, 6.19, 9.36], [0.7, 4.19, 9.59], [-9.07, 6.76, 10.72], [2.09, 4.73, 10.94], [0.7, 2.66, 11.32], [0.7, 4.88, 12.47], [-9.08, 6.45, 12.75], [-9.07, 9.15, 13.3], [0.69, 2.17, 13.55], [0.69, 5.38, 14.69], [-9.08, 7.45, 15.14], [-9.06, 9.44, 15.35], [-10.47, 6.76, 16.37], [0.7, 3.46, 16.62], [-9.01, 5.44, 16.83], [-0.7, 3.15, 7.05], [-2.1, 1.8, 7.21], [-2.1, 4.4, 7.6], [-0.7, 0.46, 7.78], [-0.7, 2.8, 9.14], [0.69, 6.19, 9.36], [-2.09, 4.19, 9.59], [-0.7, 1.32, 10.72], [-0.7, 4.73, 10.94], [-2.09, 2.66, 11.32], [-2.09, 4.89, 12.47], [-0.69, 1.01, 12.75], [-0.7, 3.73, 13.29], [-2.09, 2.18, 13.55], [-2.09, 5.38, 14.72], [-0.7, 2.05, 15.14], [-0.7, 4.04, 15.33], [-2.1, 1.46, 16.37], [-2.09, 3.52, 16.67], [1.98, 5.49, 16.81], [-2.9, 7.57, 28.79], [-4.3, 4.85, 28.58], [-6.89, 4.33, 27.38], [-5.43, 7.18, 27.38], [-4.3, 4.85, 25.81], [-2.9, 7.56, 25.91], [-5.46, 7.12, 24.39], [-6.86, 4.39, 24.38], [-2.92, 7.57, 22.94], [-4.32, 4.85, 22.93], [-6.87, 4.47, 21.54], [-5.46, 7.13, 21.42], [-4.36, 4.77, 20.0], [-2.88, 7.52, 20.09], [-5.17, 7.22, 18.55], [-6.87, 4.19, 18.81], [-6.62, 9.38, 28.79], [-8.02, 6.66, 28.58], [-10.61, 6.14, 27.38], [-9.15, 8.99, 27.38], [-8.02, 6.66, 25.81], [-6.62, 9.37, 25.91], [-9.18, 8.93, 24.39], [-10.58, 6.2, 24.38], [-6.63, 9.39, 22.87], [-8.01, 6.68, 22.88], [-10.51, 6.24, 21.46], [-9.2, 8.88, 21.49], [-7.87, 6.77, 19.78], [-6.55, 9.41, 19.86], [-9.09, 9.23, 18.78], [-10.54, 6.23, 18.71], [0.82, 5.76, 28.79], [-0.58, 3.04, 28.58], [-3.17, 2.52, 27.38], [-1.71, 5.37, 27.38], [-0.58, 3.04, 25.81], [0.82, 5.75, 25.91], [-1.74, 5.31, 24.39], [-3.14, 2.58, 24.38], [0.83, 5.74, 22.9], [-0.57, 3.01, 22.91], [-3.13, 2.57, 21.48], [-1.77, 5.24, 21.59], [-0.63, 3.02, 19.9], [0.75, 5.77, 20.01], [-1.88, 5.32, 18.88], [-3.31, 2.26, 18.56]], "relaxed_positions_A": [[-6.28, 8.59, 7.05], [-7.68, 7.23, 7.21], [-7.67, 9.83, 7.6], [-6.28, 5.9, 7.78], [-6.28, 8.24, 9.14], [-7.67, 6.19, 9.36], [-7.67, 9.62, 9.59], [-6.28, 6.76, 10.72], [-9.07, 4.73, 10.94], [-7.67, 8.09, 11.32], [-7.68, 10.34, 12.47], [-6.28, 6.45, 12.74], [-6.29, 9.18, 13.28], [-7.68, 7.62, 13.54], [-10.47, 5.36, 14.75], [-6.27, 7.47, 15.06], [-6.29, 9.44, 15.34], [-7.67, 6.81, 16.34], [-7.68, 8.82, 16.66], [-6.26, 5.53, 16.77], [-6.28, 3.15, 7.05], [-4.89, 7.23, 7.21], [-7.67, 4.4, 7.6], [-3.49, 5.9, 7.78], [-3.49, 8.24, 9.14], [-4.89, 6.19, 9.36], [-7.67, 4.19, 9.59], [-3.49, 6.76, 10.72], [-6.28, 4.73, 10.94], [-4.88, 8.09, 11.32], [-7.68, 4.9, 12.46], [-3.48, 6.46, 12.74], [-6.27, 3.75, 13.27], [-4.88, 7.62, 13.54], [-7.68, 5.38, 14.7], [-3.49, 7.48, 15.07], [-6.27, 4.03, 15.31], [-4.89, 6.83, 16.35], [-4.87, 8.9, 16.58], [-3.5, 5.56, 16.84], [-3.49, 3.15, 7.05], [-2.1, 7.23, 7.21], [-4.88, 4.4, 7.6], [-0.7, 5.9, 7.78], [-3.49, 2.8, 9.14], [-2.1, 6.19, 9.36], [-4.88, 4.19, 9.59], [-0.7, 6.76, 10.72], [-3.49, 4.73, 10.94], [-4.88, 2.66, 11.32], [-4.88, 4.91, 12.46], [-0.7, 6.45, 12.74], [-3.49, 3.76, 13.29], [-2.09, 7.64, 13.53], [-4.88, 5.37, 14.71], [-3.48, 2.05, 15.06], [-3.49, 4.03, 15.38], [-2.09, 6.8, 16.26], [-4.9, 3.45, 16.66], [-0.66, 5.58, 16.78], [-9.07, 8.59, 7.05], [0.69, 1.8, 7.21], [0.69, 4.4, 7.6], [-9.07, 5.9, 7.78], [-9.07, 8.24, 9.14], [-10.46, 6.19, 9.36], [0.7, 4.19, 9.59], [-9.07, 6.76, 10.72], [2.09, 4.73, 10.94], [0.7, 2.66, 11.32], [0.7, 4.9, 12.46], [-9.08, 6.45, 12.74], [-9.07, 9.17, 13.29], [0.69, 2.19, 13.56], [0.7, 5.37, 14.7], [-9.08, 7.46, 15.08], [-9.07, 9.43, 15.36], [-10.48, 6.76, 16.34], [0.69, 3.41, 16.64], [-9.01, 5.48, 16.81], [-0.7, 3.15, 7.05], [-2.1, 1.8, 7.21], [-2.1, 4.4, 7.6], [-0.7, 0.46, 7.78], [-0.7, 2.8, 9.14], [0.69, 6.19, 9.36], [-2.09, 4.19, 9.59], [-0.7, 1.32, 10.72], [-0.7, 4.73, 10.94], [-2.09, 2.66, 11.32], [-2.09, 4.9, 12.46], [-0.69, 1.02, 12.75], [-0.7, 3.74, 13.29], [-2.09, 2.19, 13.55], [-2.09, 5.37, 14.72], [-0.7, 2.04, 15.08], [-0.7, 4.02, 15.35], [-2.11, 1.46, 16.37], [-2.08, 3.49, 16.67], [2.0, 5.5, 16.79], [-2.9, 7.58, 28.82], [-4.3, 4.86, 28.61], [-6.88, 4.34, 27.41], [-5.43, 7.19, 27.42], [-4.3, 4.86, 25.85], [-2.9, 7.57, 25.94], [-5.46, 7.13, 24.42], [-6.86, 4.4, 24.42], [-2.91, 7.57, 22.96], [-4.32, 4.86, 22.97], [-6.85, 4.49, 21.55], [-5.47, 7.13, 21.43], [-4.35, 4.76, 20.0], [-2.88, 7.52, 20.11], [-5.19, 7.21, 18.54], [-6.86, 4.17, 18.82], [-6.62, 9.39, 28.82], [-8.02, 6.67, 28.61], [-10.6, 6.15, 27.41], [-9.15, 9.0, 27.42], [-8.02, 6.67, 25.85], [-6.62, 9.38, 25.94], [-9.18, 8.94, 24.42], [-10.58, 6.21, 24.42], [-6.63, 9.4, 22.88], [-8.01, 6.69, 22.91], [-10.52, 6.24, 21.45], [-9.2, 8.87, 21.51], [-7.89, 6.76, 19.8], [-6.55, 9.42, 19.84], [-9.09, 9.29, 18.79], [-10.52, 6.28, 18.68], [0.82, 5.77, 28.82], [-0.58, 3.05, 28.61], [-3.16, 2.53, 27.41], [-1.71, 5.38, 27.42], [-0.58, 3.05, 25.85], [0.82, 5.76, 25.94], [-1.74, 5.32, 24.42], [-3.14, 2.59, 24.42], [0.83, 5.75, 22.93], [-0.56, 3.02, 22.94], [-3.14, 2.58, 21.51], [-1.78, 5.23, 21.6], [-0.63, 3.05, 19.93], [0.75, 5.81, 20.03], [-1.86, 5.34, 18.87], [-3.31, 2.28, 18.57]], "largest_force_eV_per_A": 0.026}, "run_times": ["structure search with the learned potential PET-MAD and D3 (148 atoms): 567 s on 16 vCPUs (AMD EPYC).", "r²SCAN+rVV10 relaxation of a slab in our DFT code, 7 runs (48 to 148 atoms): 94 to 938 s each on 16 vCPUs (AMD EPYC, Intel Xeon).", "r²SCAN+rVV10 single point of a slab in our DFT code, 7 runs (48 to 148 atoms): 113 to 519 s each on 16 vCPUs (AMD EPYC)."]}